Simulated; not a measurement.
{"formula": "SrRu2P2", "space_group": "I4/mmm", "property": "dilute substitutional solute", "of": {"solute": "Mg"}, "method": {"name": "r²SCAN supercell, relaxed in a fixed cell and corrected for its strain", "program": "dft", "known_error": "In pure non-magnetic metals, plain r²SCAN missed 22 measured heats of solution by 0.13 eV on average and up to 0.5, 32 changes of volume by 0.6 Å³ and up to 3.8, with transition metals' the worst, and 18 bindings with a vacancy by 0.07 eV and up to 0.2, and all three heats at saturation were 0.3 to 0.7 eV too high; no compound was checked."}, "notes": ["One atom of Mg took the place of one of Sr or P or Ru in a supercell of 60 atoms that repeats every 11.3 Å, and the atoms were relaxed in the fixed cell. Each of three unlike sites was calculated."], "caution": "Some of these results are doubtful; see the notes after them.", "structure": {"cell": {"a": 4.032, "c": 11.32}, "sites": [["Sr", "2a", 0, 0, 0], ["Ru", "4d", 0, 0.5, 0.25], ["P", "4e", 0, 0, 0.3497]], "relaxed_in": "r²SCAN", "starting_structure": "a calculated one from the Materials Project"}, "values": {"replaces": "Sr", "heat_of_solution_from_its_element_eV": -0.04, "chemical_potential_of_the_replaced_atom_for_that_heat_from_its_element_eV": -2.7, "replaces_at_saturation": "P", "heat_of_solution_at_saturation_eV": 0.92, "change_of_volume_Å3_per_solute_atom": -4.9}, "ground_state": {"method": "r²SCAN", "program": "dft", "energy_above_hull_meV_per_atom": 0, "magnetic_order": "none"}, "notes_on_the_results": {"notes": ["Its heat of solution on Sr is −0.04 eV, counted from hcp Mg (space group P6_3/mmc), so dissolving it gives off heat. That is for the growth of the host that favours the solute most, with a chemical potential, counted from the element at 0 K, of −2.70 eV for Sr, in equilibrium with solid RuP from the Materials Project. The heat would be 0.58 eV on P and 0.79 eV on Ru, in the growth that favours each. So those differences needn't be site preferences. The Mg prefers the site of Sr to that of Ru by 1.50 eV where the host is grown poorest in Sr, the site of P to that of Ru by 1.33 eV where it is poorest in P, and the site of Sr to that of Ru by 0.16 eV where it is poorest in Ru. At saturation the heat on P is 0.92 eV, with chemical potentials, counted from the elements at 0 K, of −0.27 eV for Mg and −2.28 eV for P, in equilibrium with elemental Ru, solid SrMg₂P₂ (structure by analogy) and solid Sr₂MgP₂ from OQMD. That heat depends on how stable solid SrMg₂P₂ and solid Sr₂MgP₂ really are, for which only a predicted structure was used. The higher the heat at saturation, the less dissolves.", "With the Mg on Sr, relaxing moves the nearest atoms: 10 P by 0.01 Å inwards on average; 8 Ru by 0.08 Å inwards on average. The Mg ends 0.64 Å off the site, and as nearest neighbours has 4 Ru at 2.89 Å and 5 P at 3.06 to 3.24 Å. By the cell's stress and the host's bulk modulus, each atom of Mg would shrink the crystal by 4.9 Å³, or 27% of a mean atom's volume. This state has no moments, and no run started with one on the solute.", "On P the Mg would change the volume by +6.2 Å³, and has 4 Ru at 2.59 Å and 1 P at 2.81 Å. On Ru it would change the volume by +3.8 Å³, and has 4 P at 2.45 Å and 4 Ru at 2.84 Å.", "No site between the atoms was calculated. Each cell was relaxed again after the Mg had been pushed 0.3 Å off its place, so that no symmetry could hold it. That lowered the cell's energy by 0.05 eV for the lone Mg on Sr, and the results above are for that form. A lower form may still have been missed. Zero-point motion and the entropy of vibrations are left out."]}, "run_times": {"this_property": ["Choice of a supercell: 3 s on 16 vCPUs (AMD EPYC).", "r²SCAN single point, 3 runs (5 atoms, 1,500 k-points): 13 to 15 s each on 4 vCPUs (AMD EPYC), summing to 43 s.", "r²SCAN single point, 8 runs (60 atoms): from 32 s (16 k-points, spin-polarised) to 4.4 min (5×5×5 k-mesh) on 16 vCPUs (AMD EPYC), summing to 12 min.", "r²SCAN relaxation in a fixed cell, 10 runs (60 atoms, 16 k-points): from 21 s (4 steps) to 83 s (6 steps) on 16 vCPUs (AMD EPYC), summing to 7.5 min.", "Together these used 5.4 vCPU-hours.", "Its runs, timed or not, include those on the perfect crystal, but not any shared ones behind its elements' energies and its competing phases."]}}